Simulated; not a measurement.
{"formula": "BrCl", "space_group": "Cmcm", "property": "phonon spectrum", "method": {"name": "harmonic phonons by finite displacements in r²SCAN+rVV10", "program": "The DFT code for the forces and phonopy 4.13 for the interpolation, with our own scripts for the force constants and sums", "known_error": "In our tests of r²SCAN on insulators without moments, the highest optical frequency at Γ, without any longitudinal shift, was typically 1.3% from the measured one (91 crystals) and the entropy at 298 K 1.2% (62), with nine in ten within about 6 and 4%, but one soft polar mode was 30% too low."}, "notes": ["The force constants are from frozen waves at 12 distinct wavevectors, on a superlattice that is at least 15 Å across. 2 further waves were calculated apart, and the interpolation doesn't use them.", "The LO–TO splitting is from Born charges and ε∞ found by perturbation theory with r²SCAN.", "The optical frequencies at Γ are without the shift of the longitudinal modes.", "The sums over the modes are given whether or not the crystal survives to each temperature, and leave out anharmonicity and thermal expansion.", "An instability between the calculated wavevectors could be missed, as could a weak one to a uniform strain.", "The Debye temperature is that of a Debye spectrum with the same mean frequency, and can lie far from the usual one, which rests on the sound waves.", "Wavevectors q are in the reciprocal axes of the conventional cell.", "The remaining notes are on the crystal's structure and ground state.", "The gap of a halide in r²SCAN+rVV10 is typically 25 to 35% too narrow, by our tests."], "caution": "Some of these results are doubtful; see the notes after them.", "values": {"has_imaginary_modes": false, "highest_frequency_cm-1": 283, "optical_frequencies_at_gamma_cm-1": [29, 58, 94, 139, 150, 166, 227, 273, 278], "highest_longitudinal_frequency_at_gamma_cm-1": 281, "frequencies_at_zone_boundary_cm-1": {"q = (0, 0, 1/2)": [32, 32, 40, 40, 111, 111, 129, 129, 257, 257, 273, 273], "q = (1/2, 1/2, 0)": [33, 40, 64, 67, 81, 102, 114, 147, 164, 226, 266, 277], "q = (1, 0, 0)": [37, 43, 54, 65, 78, 105, 141, 145, 160, 227, 266, 278], "q = (1/2, 1/2, 1/2)": [43, 43, 58, 58, 113, 113, 129, 129, 219, 219, 271, 271], "q = (1, 0, 1/2)": [56, 56, 75, 75, 114, 114, 126, 126, 216, 216, 272, 272]}, "dispersion_cm-1": {"(ζ, 0, 0)": {"ζ = 0": [0, 0, 0, 29, 58, 94, 139, 150, 166, 227, 273, 278], "ζ = 1/4*": [17, 18, 30, 32, 59, 95, 140, 149, 166, 227, 272, 278], "ζ = 1/2": [30, 31, 42, 55, 61, 99, 140, 147, 164, 227, 270, 278], "ζ = 3/4*": [35, 40, 51, 63, 72, 104, 141, 145, 161, 227, 267, 278], "ζ = 1": [37, 43, 54, 65, 78, 105, 141, 145, 160, 227, 266, 278]}, "(0, ζ, 0)": {"ζ = 0": [0, 0, 0, 29, 58, 94, 139, 150, 173, 227, 278, 281], "ζ = 1/4": [22, 24, 38, 62, 63, 96, 127, 150, 168, 227, 277, 278], "ζ = 1/2": [33, 44, 57, 71, 83, 100, 113, 148, 163, 226, 268, 277], "ζ = 3/4*": [38, 41, 59, 77, 82, 104, 139, 146, 159, 224, 269, 273], "ζ = 1": [37, 43, 54, 65, 78, 105, 141, 145, 160, 227, 266, 278]}, "(0, 0, ζ)": {"ζ = 0": [0, 0, 0, 58, 94, 106, 150, 166, 227, 273, 275, 278], "ζ = 1/8*": [8, 11, 12, 55, 98, 103, 149, 162, 231, 272, 274, 278], "ζ = 1/4*": [16, 24, 25, 48, 98, 108, 145, 149, 241, 268, 272, 277], "ζ = 3/8*": [24, 34, 38, 40, 99, 119, 131, 138, 250, 263, 272, 275], "ζ = 1/2": [32, 32, 40, 40, 111, 111, 129, 129, 257, 257, 273, 273]}}, "density_of_states": {"bin_width_cm-1": 20, "percent_of_modes": [1, 7, 16, 9, 6, 10, 8, 11, 3, 1, 2, 6, 5, 12, 2]}, "mean_frequency_cm-1": 137, "mean_frequency_by_element_cm-1": {"Br": 105, "Cl": 169}, "debye_temperature_of_the_mean_frequency_K": 262, "widest_gap_cm-1": 0, "zero_point_energy_meV_per_atom": 25.4, "vibrational_free_energy_meV_per_atom": {"50 K": 24, "100 K": 17, "200 K": -10, "298 K": -48, "600 K": -207, "1000 K": -478}, "vibrational_entropy_J_per_K_mol_atoms": {"50 K": 8.1, "100 K": 18.1, "200 K": 32.3, "298 K": 41.6, "600 K": 58.6, "1000 K": 71.2}, "isochoric_heat_capacity_J_per_K_mol_atoms": {"50 K": 10.9, "100 K": 17.8, "200 K": 22.5, "298 K": 23.8, "600 K": 24.6, "1000 K": 24.8}, "isochoric_specific_heat_at_298_K_J_per_g_K": 0.412, "mean_on_site_force_constant_N_per_m": {"Br": 69, "Cl": 76}, "rms_displacement_along_one_axis_at_298_K_Å": null, "rms_displacement_along_one_axis_at_0_K_Å": null, "rms_displacement_by_axis_at_298_K_Å": null}, "structure": {"cell": {"a": 6.391, "b": 4.568, "c": 7.703}, "sites": [["Br", "4a", 0, 0, 0], ["Cl", "4c", 0, 0.3131, 0.25]], "relaxed_in": "r²SCAN+rVV10", "starting_structure": "a calculated one from the Materials Project"}, "ground_state": {"method": "r²SCAN+rVV10", "program": "dft", "energy_above_hull_meV_per_atom": 0, "magnetic_order": "none"}, "notes_on_the_results": {"notes": ["No mode is imaginary at the wavevectors that were calculated. Between them the interpolation dips to 32i cm⁻¹ in a few modes, which is probably its own error. Calculated directly at q = (1/4, 1/4, 0), where it gave 27i, the lowest mode is 26 cm⁻¹. At its other dips, calculated directly, the lowest mode is 22 cm⁻¹ at q = (0, 1/4, 0) and 15 cm⁻¹ at q = (1/8, 1/8, 0).", "The zone's boundary is listed only where a wave doubles the cell. The softest mode there has 56% of its kinetic energy on Br and 44% on Cl, and moves the atoms mostly along a. Cl moves furthest.", "The spectrum has no gap wider than 6 cm⁻¹.", "The displacements are unsettled and may be far off, and the sums at 50 to 200 K are less sure than the rest, since they rest on the longest waves, which the interpolation makes too soft.", "The dispersion's lines are in the reciprocal axes of the conventional cell, and run from Γ up to the wave that doubles the primitive cell. A point with * is interpolated, which is least sure for the lowest branches, and can make a real mode imaginary. At ζ = 0 the longitudinal modes have their shift for that direction. Here the interpolation may well make the lowest modes too soft.", "The remaining notes are on the crystal's structure and ground state.", "The crystal's relaxation began in space group Cmc2_1 with 4 atoms in the primitive cell, and ended within 0.03 Å of the higher symmetry of space group Cmcm."]}, "run_times": {"this_property": ["r²SCAN+rVV10 single point, 10 runs (4 atoms): from 8 s (256 k-points) to 16 s (224 k-points) on 4 vCPUs (AMD EPYC), summing to 2.1 min.", "r²SCAN+rVV10 single point, 45 runs: from 7 s (8 atoms, 128 k-points) to 22 s (32 atoms, 28 k-points) on 16 vCPUs, summing to 8.7 min.", "r²SCAN DFPT permittivity and Born charges with their ground state (4 atoms, 144 k-points, further k-points of its own for the field's response): 16 s on 4 vCPUs (AMD EPYC).", "phonopy, phonon spectrum and thermal properties from given force constants (4 atoms): 2 s on 4 vCPUs (AMD EPYC).", "phonopy, phonon density of states from given force constants (4 atoms): 2 s on 4 vCPUs (AMD EPYC).", "phonopy, phonon dispersion from given force constants (4 atoms): 2 s on 4 vCPUs (AMD EPYC).", "Together these used 2.5 vCPU-hours."]}}